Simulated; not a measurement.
{"formula": "MgCdSn2As4", "space_group": "I-4", "property": "point defect", "of": {"defect": "Cd on Mg's site"}, "method": {"name": "HSE06 supercell at one k-point, with the atoms held where r²SCAN+rVV10 left them after a search in PBEsol, and corrected for its size", "program": "VASP 6.6.1, with our DFT code for the band gap and the permittivities, and pydefect 0.10.1 for the correction", "known_error": "This sort of defect wasn't checked systematically, but donors' levels deeper than 0.1 eV were 0.3 eV from measured ones on average, and anion vacancies' 0.5 eV."}, "notes": ["Charges from +2 to −2 were calculated, in a supercell of 48 atoms whose images lie 11.3 Å apart. There, at one mean-value k-point, away from Γ, VASP relaxed 15 defect structures with PBEsol, and then, with r²SCAN+rVV10, the best at each charge that the defect held. A relaxation stops, often at its first step in the second functional, once it is predicted to gain under 4 meV more in the first or 8 meV in the second, and that gain is counted. One that runs out of steps may have up to 50 meV left. The size correction (after Kumagai and Oba) uses a static permittivity of 13.8 to 14.3 by axis.", "An electron that might trap itself beside it wasn't sought. Only the nearest neighbours are listed, so longer bonds may be left out."], "caution": "The crystal's structure or ground state is in some doubt; see the notes after the results.", "structure": {"cell": {"a": 6.094, "c": 11.909}, "sites": [["Mg", "2a", 0, 0, 0], ["Cd", "2c", 0, 0.5, 0.25], ["Sn", "2b", 0, 0, 0.5], ["Sn", "2d", 0, 0.5, 0.75], ["As", "8g", 0.2469, 0.2521, 0.8765]], "relaxed_in": "r²SCAN+rVV10", "starting_structure": "a calculated one from the Open Quantum Materials Database"}, "values": {"host_band_gap_eV": 0.84, "stable_charges": [0], "transition_levels": []}, "ground_state": {"method": "r²SCAN+rVV10", "program": "our DFT code", "energy_above_hull_meV_per_atom": 0, "magnetic_order": "none"}, "notes_on_the_results": {"notes": ["VASP then ran HSE06 on one of the defect's structures and on the perfect cell, with the atoms held. Those are the states that were stable in r²SCAN or might become so, and the hybrid hasn't tested any other charge. The valence-band top is the perfect cell's highest level, moved by r²SCAN's step from its k-point to the true top, and the gap of 0.8 eV is HSE06's by our DFT code. These values leave out spin–orbit coupling, which narrows the ground state's gap by 0.08 eV.", "The defect is neutral at every Fermi level, with no level found in the gap. No positive state was found to be stable in the gap. No negative state was found to be stable in the gap.", "Counting from the valence-band top, the study from r²SCAN+rVV10's energies, in the same gap, has no level in the gap.", "At a charge of 0, it has 4 As at 2.62 Å, where Mg had 4 As at 2.61 Å.", "The remaining notes are on the crystal's structure and ground state.", "At its size, the gap in r²SCAN+rVV10 is typically 20 to 40% too narrow, by our tests, and can be under half the real one."]}, "run_times": {"this_property": ["Our DFT code, r²SCAN single point, 2 runs (8 atoms): 11 s (4×4×4 k-mesh) and 19 s (200 k-points) on 4 vCPUs (AMD EPYC).", "Our DFT code, r²SCAN single point with band energies, 3 runs (8 atoms, 5×5×5 k-mesh): from 12 s (bands at 3 k-points) to 30 s (bands at 97 k-points) on 4 vCPUs (AMD EPYC), summing to 56 s.", "Our DFT code, HSE06 single point (8 atoms, 75 k-points): 43 s on 16 vCPUs (AMD EPYC).", "Our DFT code, r²SCAN DFPT Γ-point phonons, permittivity and Born charges with their ground state (8 atoms, 200 k-points, further k-points of its own for the field's response): 2.8 min on 16 vCPUs (AMD EPYC).", "pydefect, finite-size charge corrections, 12 runs: 2 to 3 s each on 4 vCPUs, summing to 29 s.", "Its runs, timed or not, include those on the perfect crystal, and the semilocal search for the defect's structures."]}}